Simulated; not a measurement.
{"formula": "Ca2SnGeSe4", "space_group": "P2/m", "property": "spin–orbit splittings at the band edges", "method": {"name": "r²SCAN with spin–orbit coupling", "program": "dft", "known_error": "In our tests on 11 semiconductors with no atom heavier than tellurium, r²SCAN's split-off energies were typically 5% under the measured ones (in Carrier and Wei, arXiv:cond-mat/0403409), while its gaps are usually too narrow, and its spin splittings have had only one test against measurement (Sakano et al., arXiv:1205.3005)."}, "notes": ["The bands, and so the gap, were made self-consistent with spin–orbit coupling, with no atom moved.", "The crystal has an inversion, which with time reversal keeps every level twofold, so no band's spins are split.", "Coordinates of k are in the reciprocal axes of the conventional cell.", "The remaining notes are on the crystal's structure and ground state.", "The gap in r²SCAN+rVV10 is typically 20 to 30% too narrow, by our tests."], "values": {"r²SCAN_gap_without_the_coupling_eV": 1.22, "r²SCAN_gap_with_the_coupling_eV": 1.18, "valence_top_at": "zone-boundary point k = (0, 0, 0.5)", "conduction_bottom_at": "zone-boundary point k = (0, 0, 0.5)", "valence_spin_splitting_meV": 0, "valence_spin_splitting_coefficient_α_eV_Å": 0, "conduction_spin_splitting_meV": 0, "conduction_spin_splitting_coefficient_α_eV_Å": 0}, "structure": {"cell": {"a": 7.2, "b": 4.152, "c": 7.248, "beta": 109.29}, "sites": [["Ca", "1a", 0, 0, 0], ["Ca", "1e", 0.5, 0.5, 0], ["Sn", "1f", 0, 0.5, 0.5], ["Ge", "1g", 0.5, 0, 0.5], ["Se", "2m", 0.2585, 0, 0.7521], ["Se", "2n", 0.2592, 0.5, 0.2543]], "relaxed_in": "r²SCAN+rVV10", "starting_structure": "a calculated one from the Alexandria database"}, "ground_state": {"method": "r²SCAN+rVV10", "program": "dft", "energy_above_hull_meV_per_atom": 103, "magnetic_order": "none"}, "notes_on_the_results": {"notes": ["Without the coupling, neither edge is a threefold level that lies clear of the other bands, so no split-off energy is given."]}, "run_times": {"this_property": ["r²SCAN single point, 2 runs (8 atoms): 7 s (48 k-points) and 15 s (200 k-points) on 4 vCPUs (AMD EPYC).", "r²SCAN single point with band energies, 2 runs (8 atoms, 48 k-points): 7 s (bands at 18 k-points) and 20 s (bands at 115 k-points) on 4 vCPUs (AMD EPYC).", "r²SCAN+SOC single point with band energies (8 atoms, 48 k-points, with a search for the band edges over many further k-points): 10 s on 16 vCPUs (AMD EPYC).", "Together these used 5.9 vCPU-minutes."]}}